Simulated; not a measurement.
{"formula": "CuPdS2", "space_group": "Pmna", "property": "band gap", "method": {"name": "HSE06, without phonons or spin–orbit coupling", "program": "dft", "known_error": "In our tests HSE06 closed several narrow gaps, of up to 0.3 eV, and an optical one of 0.75 eV. A zero can also be false where the real crystal has a lower symmetry."}, "notes": ["The calculation keeps the crystal's symmetry, so it could miss a gap that needs orbitals or charges to order, or atoms to pair."], "structure": {"cell": {"a": 6.075, "b": 4.818, "c": 5.016}, "sites": [["Cu", "2a", 0, 0, 0], ["Pd", "2c", 0.5, 0.5, 0], ["S", "4g", 0.25, 0.2417, 0.25]], "relaxed_in": "r²SCAN", "starting_structure": "a calculated one, made by putting other elements into a structure from the Materials Project or the Crystallography Open Database and relaxing it with the learned potential PET-OMat"}, "values": {"band_gap_eV": 0.0}, "ground_state": {"method": "r²SCAN", "program": "dft", "energy_above_hull_meV_per_atom": 35, "band_gap_eV": 0.0, "magnetic_order": "none"}, "run_times": {"this_property": ["HSE06 single point with band energies (8 atoms, 108 k-points, bands at 9 k-points): 23 s on 16 vCPUs (AMD EPYC).", "HSE06 single point (8 atoms, 108 k-points): 64 s on 16 vCPUs (Intel Xeon).", "Together these used 23 vCPU-minutes."]}}